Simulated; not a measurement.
{"formula": "Mg3Si2", "space_group": "P4_32_12", "property": "electric field gradients and quadrupole couplings", "method": {"name": "r²SCAN", "program": "dft", "known_error": "In our tests on 74 crystals, 83 quadrupole couplings of various elements lay typically 10% from the measured ones, and within 25% four times in five, though small ones can be far off."}, "notes": ["The gradients are for atoms at rest. Vzz is the tensor's principal value of largest size. A coupling is the size of eQVzz/h, for the isotope's tabulated quadrupole moment Q (Stone, IAEA, INDC(NDS)-0833, 2021). A site's number counts its element's sites in the structure's order."], "caution": "Some of these results are doubtful; see the notes after them.", "values": {"sites": {"Mg1": {"Vzz_1e21_V_per_m2": 1.58, "asymmetry": 0.89, "Vzz_axis": "at right angles to c", "isotope": "25Mg", "quadrupole_coupling_size_MHz": 7.58, "highest_NQR_line_MHz": 2.04}, "Mg2": {"Vzz_1e21_V_per_m2": -0.71, "asymmetry": 0.13, "Vzz_axis": "at right angles to c", "isotope": "25Mg", "quadrupole_coupling_size_MHz": 3.42, "highest_NQR_line_MHz": 1.02}, "Si": {"Vzz_1e21_V_per_m2": 1.61, "asymmetry": 0.69}}}, "structure": {"cell": {"a": 5.248, "c": 13.605}, "sites": [["Mg", "4a", 0.1299, 0.1299, 0], ["Mg", "8b", 0.0938, 0.3779, 0.3845], ["Si", "8b", 0.0995, 0.1683, 0.8003]], "relaxed_in": "r²SCAN", "starting_structure": "a guess, made by putting other elements into a known structure and scaling its cell"}, "ground_state": {"method": "r²SCAN", "program": "dft", "energy_above_hull_meV_per_atom": 175, "magnetic_order": "none"}, "notes_on_the_results": {"notes": ["At Si, a coarser mesh of k-points may change the gradient by up to a quarter, or by 0.04 × 10²¹ V/m² where it is small.", "Where the asymmetry is near 1, Vzz's sign and axis say little.", "The remaining notes are on the crystal's structure and ground state.", "Another structure of this formula, one from the Materials Project in space group C2/c, lies 27 meV per atom below the crystal."]}, "run_times": {"this_property": ["r²SCAN single point with electric field gradients, 2 runs (20 atoms): 12 s (256 k-points) and 19 s (486 k-points) on 16 vCPUs (AMD EPYC)."]}}